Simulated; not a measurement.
{"formula": "GaGeMoO6", "space_group": "P4_2nm", "property": "Bader charges", "method": {"name": "r²SCAN+U (U = 2.7 eV on Mo), with Bader's analysis of the density", "program": "our DFT code", "known_error": "In our tests on over 100 crystals, our DFT code's and VASP's mean charges of an element differed by 0.01 e in the median, and by about 0.3 e at most, in perchlorates, where our DFT code's match a calculation with all the electrons."}, "notes": ["A Bader charge is not an oxidation state: in a salt it's usually smaller, and in an alloy it also counts how the atoms share the space.", "Our own script averages the atoms' charges, and gives any maximum of the density on a bond between two like atoms of a non-metal or metalloid to those atoms.", "The remaining notes are on the crystal's structure and ground state.", "The gap in r²SCAN+U may be too narrow, but a U on Mo or W can also open a gap in a crystal that is really a metal.", "r²SCAN+U can choose the wrong magnetic order, or give one to a crystal that really has none.", "A U can give moments to a compound with one d electron that really has none, as it does the metal SrVO₃, and VO₂, whose ions really pair."], "structure": {"cell": {"a": 4.493, "c": 9.019}, "sites": [["Ga", "2a", 0, 0, 0], ["Ge", "2a", 0, 0, 0.3344], ["Mo", "2a", 0, 0, 0.6669], ["O", "4c", 0.1924, 0.1924, 0.4959], ["O", "4c", 0.1955, 0.1955, 0.1739], ["O", "4c", 0.203, 0.203, 0.8348]], "relaxed_in": "r²SCAN+U (U = 2.7 eV on Mo)", "starting_structure": "a calculated one from the Alexandria database"}, "values": {"mean_charges_e": {"Ga": 2.05, "Ge": 2.57, "Mo": 2.72, "O": -1.22}, "mean_basin_volumes_Å3": {"Ga": 6.9, "Ge": 6.1, "Mo": 9.3, "O": 11.5}}, "ground_state": {"method": "r²SCAN+U", "program": "our DFT code", "energy_above_hull_meV_per_atom": 6, "magnetic_order": "antiferromagnetic"}, "run_times": {"this_property": ["Our DFT code, r²SCAN+U single point with Bader charges (18 atoms, 196 k-points, spin-polarised): 38 s on 16 vCPUs (AMD EPYC)."]}}